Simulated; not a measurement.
{"material": "amorphous Al₂Zr₂O₇ on monolayer WS₂", "family": "amorphous insulators on monolayer channels", "design": {"channel": "WS2", "host": "Al", "guest": "Zr", "share": 0.5, "nitrogen": 0}, "what": "one periodic stack of amorphous Al₂Zr₂O₇ and monolayer WS₂, with two interfaces", "formula": "Al22W12Zr22H8O81S24", "method": "A stack is periodic, with one perfect trigonal prismatic sheet of 12 formula units between the two faces of a film of the insulator. The film was melted and quenched alone by the learned potential PET-MAD, with every mass set to 25 u, and four hydrogens on each face, which extra anions balance (two H₂O in an oxide). Restraints kept it within 21 Å, the anions apart, and each hydrogen on an anion near its face. That potential, with D3's dispersion, laid the sheet on the film and set the stack's height. Then r²SCAN+rVV10 relaxed its atoms for up to about eight steps at Γ, and r²SCAN at one other k-point lined up the sheet and the film's middle by the potentials at their atoms. The insulator's edges are medians over 6 cells of the glass alone, which PET-MAD quenched and r²SCAN relaxed. They are from PBE0 with 1/ε∞ of exact exchange, in one snapshot of PET-MAD's zero-point and 300 K vibrations. The sheet is cut from the 2H crystal, as r²SCAN+rVV10 relaxes that. Its edges are the free sheet's in HSE06, each moved as spin–orbit coupling moves r²SCAN's. The code is our DFT code, but for the crystal, the spin–orbit shifts and the glass's ε∞, which are VASP's.", "check_against_measurements": {"summary": "This method failed its check, against 20 barriers for holes by photoemission on MoS₂ and WS₂ of one or more layers. A change of insulator was 1.31 eV off (root mean square), where 0.5 was allowed and predicting no change gives 1.28. The values were 1.0 eV off, and the worst, one each of TiO₂ and ZnO, 2.5 eV. Three changes of channel on silica were 0.95 eV off, against 0.57. Six conduction edges by internal photoemission were from 0.4 eV too low to 1.4 eV too high. These figures are from before hydrogen was tethered to the anions in the melt. The channel's gap, which the barrier for electrons subtracts, is unchecked, as are the density, the permittivity and the bonds.", "properties": {}}, "caveats": ["The barriers rest on the dipoles of the film's faces, which the potential and the assumed amount of hydrogen set, and the standard errors leave that out. The potential feels no long-range field, and nothing keeps a film unpolarised. So a stack's barriers are for the film's middle, between faces whose own can differ by 2 eV. An insulator that is grown on a sheet may meet it quite differently, and its screening of the sheet's gap isn't included.", "A stack has a gap if r²SCAN gives it over 0.3 eV at its one k-point. The others are averaged in, and the mean is unsound if they are the majority.", "By our own rule, a cell is partly crystallised if its cations' strongest Bragg peak is over half a perfect crystal's. Glassy ones have 0.15 to 0.4 of it, and some lie between.", "The hybrid's gaps of these glasses can miss those of real films by about 2 eV either way. Silica's is 9.9 eV against a measured 8.9 (Afanas'ev and Stesmans, 2000).", "The quick quench leaves defects in some films, such as molecules of water, or silicon with under four anions."], "against_photoemission": "This very pair wasn't compared. In the check's Al₂O₃ on monolayer WS₂, the barrier for holes is 0.32 eV above one group's measured value. In the check's ZrO₂ on monolayer WS₂, the barrier for holes is 0.57 eV below one group's measured value. This design may miss by another amount.", "this_stack": {"electron_barrier_ev": 2.019, "hole_barrier_ev": 2.222, "r2scan_gap_at_one_k_point_ev": 2.502}, "mean_of_all_stacks": {"electron_barrier_ev": 1.801, "hole_barrier_ev": 2.442, "percent_with_a_gap": 100.0}, "partly_crystallised": false, "strongest_bragg_peak_of_the_cations": 0.256, "closest_pair_across_without_hydrogen": {"atoms": "S–O", "angstrom": 3.04}, "hydrogens_on_no_anion": 0, "oxygens_with_two_or_more_hydrogens": 0, "quench_ps": 14.4, "structure_from_learned_potential": {"lattice_angstrom": [[10.97, 0.0, 0.0], [-5.485, 9.5, 0.0], [0.0, 0.0, 26.675]], "sites_fractional": [["W", 0.1692, 0.6707, 0.0569], ["S", 0.8352, 0.3372, 0.9994], ["S", 0.8349, 0.3388, 0.1166], ["W", 0.3351, 0.0044, 0.0577], ["S", 0.0014, 0.6704, 0.9985], ["S", 0.0034, 0.6711, 0.1149], ["W", 0.1693, 0.171, 0.0583], ["S", 0.8353, 0.8384, 0.999], ["S", 0.8351, 0.8387, 0.1146], ["W", 0.335, 0.5044, 0.0577], ["S", 0.0027, 0.1715, 0.0005], ["S", 0.0014, 0.1708, 0.1166], ["W", 0.5014, 0.8377, 0.0575], ["S", 0.168, 0.5029, 0.9989], ["S", 0.1689, 0.5056, 0.1163], ["W", 0.5013, 0.3374, 0.0577], ["S", 0.1688, 0.0051, 0.9991], ["S", 0.1674, 0.0027, 0.1162], ["W", 0.6675, 0.6706, 0.0571], ["S", 0.3348, 0.3374, 0.9993], ["S", 0.3356, 0.3386, 0.1166], ["W", 0.8344, 0.0053, 0.0577], ["S", 0.5015, 0.671, 0.9989], ["S", 0.5025, 0.6717, 0.116], ["W", 0.668, 0.1711, 0.0581], ["S", 0.3357, 0.8385, 0.9987], ["S", 0.3344, 0.8372, 0.116], ["W", 0.8354, 0.5042, 0.0575], ["S", 0.502, 0.1713, 0.9992], ["S", 0.5011, 0.1713, 0.1164], ["W", 0.0028, 0.8376, 0.0571], ["S", 0.6684, 0.504, 0.999], ["S", 0.6689, 0.5053, 0.1157], ["W", 0.002, 0.3383, 0.0582], ["S", 0.6686, 0.0051, 0.9992], ["S", 0.668, 0.0043, 0.1163], ["Zr", 0.5522, 0.2912, 0.663], ["O", 0.7944, 0.7799, 0.5228], ["O", 0.1332, 0.9713, 0.3346], ["O", 0.857, 0.983, 0.3884], ["O", 0.9915, 0.9338, 0.4497], ["O", 0.0758, 0.7663, 0.3953], ["O", 0.5854, 0.1045, 0.6587], ["Al", 0.271, 0.6235, 0.4745], ["Al", 0.5535, 0.8455, 0.7899], ["O", 0.6533, 0.7299, 0.4062], ["Al", 0.5088, 0.1014, 0.4281], ["Al", 0.8911, 0.5457, 0.7126], ["Al", 0.1526, 0.823, 0.3327], ["O", 0.5251, 0.7476, 0.5672], ["O", 0.5683, 0.0014, 0.3954], ["O", 0.9064, 0.0711, 0.5525], ["O", 0.9051, 0.6698, 0.7637], ["O", 0.3383, 0.0886, 0.6479], ["O", 0.94, 0.3312, 0.5488], ["Al", 0.1841, 0.8045, 0.5544], ["Zr", 0.6156, 0.632, 0.4791], ["O", 0.9728, 0.7287, 0.6733], ["O", 0.3226, 0.0412, 0.4188], ["O", 0.7794, 0.5943, 0.4399], ["Zr", 0.9853, 0.3275, 0.736], ["O", 0.2217, 0.6992, 0.7549], ["O", 0.7676, 0.1125, 0.7272], ["O", 0.4219, 0.6833, 0.8102], ["Zr", 0.831, 0.6467, 0.6146], ["O", 0.8224, 0.7473, 0.3286], ["Zr", 0.9511, 0.5102, 0.5263], ["O", 0.9204, 0.9194, 0.8073], ["Al", 0.0302, 0.3794, 0.4278], ["O", 0.0887, 0.4521, 0.8148], ["O", 0.9695, 0.1648, 0.7791], ["O", 0.5553, 0.5178, 0.5476], ["O", 0.6552, 0.7022, 0.2528], ["O", 0.1386, 0.1844, 0.284], ["Zr", 0.7732, 0.1535, 0.507], ["Zr", 0.9864, 0.4744, 0.3082], ["O", 0.4486, 0.6675, 0.4804], ["O", 0.927, 0.235, 0.6535], ["O", 0.4746, 0.9529, 0.7676], ["Zr", 0.5946, 0.2983, 0.3293], ["O", 0.1272, 0.8477, 0.4983], ["O", 0.8774, 0.6996, 0.2047], ["Zr", 0.5816, 0.3418, 0.5282], ["Al", 0.7846, 0.4335, 0.424], ["Al", 0.6139, 0.7644, 0.6794], ["O", 0.1767, 0.6335, 0.5267], ["O", 0.9458, 0.9497, 0.7109], ["Zr", 0.2887, 0.3267, 0.484], ["O", 0.3188, 0.842, 0.6739], ["Al", 0.6755, 0.9149, 0.4009], ["O", 0.9231, 0.2059, 0.449], ["O", 0.6794, 0.9435, 0.4727], ["O", 0.5894, 0.8491, 0.3331], ["Zr", 0.4255, 0.5361, 0.601], ["O", 0.6583, 0.0209, 0.5636], ["O", 0.3862, 0.5193, 0.3332], ["O", 0.7524, 0.341, 0.4889], ["O", 0.2007, 0.4517, 0.4518], ["O", 0.7079, 0.9325, 0.6507], ["O", 0.5479, 0.0881, 0.491], ["O", 0.92, 0.8709, 0.6054], ["O", 0.0185, 0.6775, 0.5795], ["O", 0.5703, 0.1189, 0.3047], ["O", 0.5331, 0.2433, 0.736], ["Al", 0.3013, 0.877, 0.7392], ["O", 0.2045, 0.4731, 0.6258], ["O", 0.1688, 0.9275, 0.7381], ["O", 0.1382, 0.1535, 0.621], ["O", 0.3982, 0.2449, 0.341], ["O", 0.3192, 0.8484, 0.3296], ["O", 0.1095, 0.1477, 0.4932], ["O", 0.6464, 0.2154, 0.8418], ["Zr", 0.0856, 0.9465, 0.6577], ["O", 0.7765, 0.4985, 0.5599], ["Zr", 0.4929, 0.8744, 0.5145], ["O", 0.6235, 0.4891, 0.3003], ["O", 0.8135, 0.4171, 0.259], ["Zr", 0.0658, 0.2805, 0.5945], ["Al", 0.2074, 0.8624, 0.4404], ["Zr", 0.8146, 0.625, 0.272], ["O", 0.8205, 0.4396, 0.357], ["Al", 0.9012, 0.0571, 0.8346], ["Al", 0.2528, 0.1133, 0.3709], ["Zr", 0.2295, 0.6144, 0.6808], ["O", 0.5683, 0.2449, 0.5896], ["O", 0.7426, 0.4789, 0.6696], ["Al", 0.9941, 0.8654, 0.7604], ["O", 0.6111, 0.2765, 0.4069], ["Al", 0.253, 0.5787, 0.7886], ["O", 0.3258, 0.8023, 0.4565], ["Zr", 0.6412, 0.1728, 0.7708], ["O", 0.1663, 0.2054, 0.3966], ["O", 0.6639, 0.6791, 0.6334], ["O", 0.1694, 0.963, 0.5807], ["Zr", 0.8856, 0.7845, 0.3991], ["O", 0.8319, 0.3752, 0.7514], ["Al", 0.7447, 0.1046, 0.6613], ["Zr", 0.0178, 0.9515, 0.5274], ["O", 0.7191, 0.9838, 0.8147], ["Al", 0.303, 0.1765, 0.5969], ["Al", 0.4178, 0.9831, 0.6316], ["Al", 0.9989, 0.0957, 0.4293], ["Al", 0.4997, 0.9502, 0.3321], ["O", 0.3599, 0.2233, 0.5335], ["Al", 0.8262, 0.9878, 0.7498], ["O", 0.0261, 0.6731, 0.2965], ["O", 0.4941, 0.4202, 0.461], ["Zr", 0.7368, 0.8814, 0.5793], ["O", 0.6565, 0.8208, 0.741], ["O", 0.4358, 0.6547, 0.6674], ["O", 0.2077, 0.4649, 0.7332], ["O", 0.3663, 0.8912, 0.5729], ["O", 0.4207, 0.3565, 0.6309], ["Zr", 0.1962, 0.3519, 0.3232], ["Zr", 0.583, 0.661, 0.3277], ["O", 0.0474, 0.3824, 0.3635], ["O", 0.1192, 0.4356, 0.2734], ["O", 0.2611, 0.3994, 0.5492], ["O", 0.0189, 0.5097, 0.6879], ["O", 0.9714, 0.4939, 0.4471], ["O", 0.9662, 0.1644, 0.8849], ["H", 0.1249, 0.0911, 0.2923], ["H", 0.8104, 0.3842, 0.2252], ["H", 0.8226, 0.7253, 0.1838], ["H", 0.6983, 0.8005, 0.2443], ["H", 0.8641, 0.6283, 0.7955], ["H", 0.0699, 0.39, 0.843], ["H", 0.9695, 0.1428, 0.9195], ["H", 0.6875, 0.1888, 0.8684]]}, "structure_after_r2scan": {"lattice_angstrom": [[10.97, 0.0, 0.0], [-5.485, 9.5, 0.0], [0.0, 0.0, 26.675]], "sites_fractional": [["W", 0.19, 0.6892, 0.0547], ["S", 0.8563, 0.3557, 0.9966], ["S", 0.8561, 0.3565, 0.1143], ["W", 0.3562, 0.0225, 0.0553], ["S", 0.0229, 0.6891, 0.9959], ["S", 0.0244, 0.6891, 0.1134], ["W", 0.1902, 0.189, 0.0557], ["S", 0.8561, 0.8563, 0.9962], ["S", 0.856, 0.8569, 0.1129], ["W", 0.3562, 0.5225, 0.0553], ["S", 0.0242, 0.1901, 0.9973], ["S", 0.0228, 0.1893, 0.1143], ["W", 0.5232, 0.8561, 0.055], ["S", 0.1896, 0.5219, 0.9963], ["S", 0.19, 0.5234, 0.1141], ["W", 0.523, 0.356, 0.0554], ["S", 0.19, 0.023, 0.9964], ["S", 0.1891, 0.0215, 0.1143], ["W", 0.689, 0.6888, 0.055], ["S", 0.3563, 0.3556, 0.9967], ["S", 0.3566, 0.3562, 0.1144], ["W", 0.8559, 0.0234, 0.0551], ["S", 0.5225, 0.6888, 0.9963], ["S", 0.5231, 0.6895, 0.1139], ["W", 0.6893, 0.1892, 0.0554], ["S", 0.3568, 0.8565, 0.9961], ["S", 0.3562, 0.8555, 0.1138], ["W", 0.8564, 0.523, 0.0551], ["S", 0.523, 0.1894, 0.9965], ["S", 0.5226, 0.1891, 0.1142], ["W", 0.0234, 0.8558, 0.0549], ["S", 0.6893, 0.5222, 0.9963], ["S", 0.6897, 0.5228, 0.1142], ["W", 0.0233, 0.3566, 0.0555], ["S", 0.6897, 0.0233, 0.9962], ["S", 0.6892, 0.0224, 0.1141], ["Zr", 0.5441, 0.2902, 0.6659], ["O", 0.7825, 0.7557, 0.5325], ["O", 0.1134, 0.9582, 0.3431], ["O", 0.8584, 0.9761, 0.3903], ["O", 0.9614, 0.9178, 0.4604], ["O", 0.0753, 0.7608, 0.4004], ["O", 0.5817, 0.1115, 0.6584], ["Al", 0.263, 0.6121, 0.4771], ["Al", 0.5504, 0.8393, 0.7898], ["O", 0.6506, 0.7258, 0.4094], ["Al", 0.5087, 0.0981, 0.4283], ["Al", 0.8866, 0.5463, 0.7097], ["Al", 0.1474, 0.8175, 0.3369], ["O", 0.521, 0.7415, 0.5676], ["O", 0.5712, 0.9988, 0.3969], ["O", 0.8935, 0.0631, 0.5522], ["O", 0.9047, 0.6673, 0.7627], ["O", 0.3189, 0.0819, 0.6551], ["O", 0.9338, 0.3234, 0.5464], ["Al", 0.1741, 0.7942, 0.5535], ["Zr", 0.6153, 0.6281, 0.482], ["O", 0.9641, 0.7157, 0.6676], ["O", 0.3239, 0.0369, 0.4188], ["O", 0.7781, 0.5923, 0.4422], ["Zr", 0.9814, 0.3252, 0.7343], ["O", 0.2224, 0.6966, 0.7521], ["O", 0.7592, 0.1115, 0.7249], ["O", 0.4156, 0.6786, 0.8104], ["Zr", 0.8119, 0.6372, 0.6097], ["O", 0.8119, 0.7317, 0.3327], ["Zr", 0.931, 0.4972, 0.5251], ["O", 0.9557, 0.9241, 0.8197], ["Al", 0.018, 0.3698, 0.4274], ["O", 0.0811, 0.444, 0.8107], ["O", 0.9648, 0.1547, 0.7741], ["O", 0.5594, 0.5088, 0.5517], ["O", 0.6509, 0.6976, 0.2556], ["O", 0.1145, 0.1716, 0.2923], ["Zr", 0.7657, 0.1445, 0.508], ["Zr", 0.9772, 0.4703, 0.3081], ["O", 0.4402, 0.6537, 0.4826], ["O", 0.9232, 0.2282, 0.6507], ["O", 0.474, 0.9499, 0.7674], ["Zr", 0.5853, 0.293, 0.3289], ["O", 0.1442, 0.8714, 0.5], ["O", 0.8955, 0.7243, 0.2091], ["Zr", 0.5651, 0.3276, 0.5292], ["Al", 0.7746, 0.4288, 0.4237], ["Al", 0.6034, 0.7594, 0.6787], ["O", 0.1599, 0.6235, 0.5266], ["O", 0.9358, 0.9359, 0.7162], ["Zr", 0.28, 0.3199, 0.4807], ["O", 0.3175, 0.8433, 0.6719], ["Al", 0.6752, 0.9087, 0.403], ["O", 0.9116, 0.1966, 0.4488], ["O", 0.6747, 0.9324, 0.4753], ["O", 0.5851, 0.8418, 0.335], ["Zr", 0.4185, 0.5307, 0.6005], ["O", 0.6502, 0.0186, 0.5658], ["O", 0.383, 0.5111, 0.3394], ["O", 0.7377, 0.3345, 0.4889], ["O", 0.1888, 0.4443, 0.451], ["O", 0.6999, 0.9299, 0.6518], ["O", 0.5433, 0.0809, 0.4914], ["O", 0.9146, 0.8741, 0.6086], ["O", 0.99, 0.6749, 0.5682], ["O", 0.571, 0.1162, 0.3062], ["O", 0.5225, 0.2415, 0.7376], ["Al", 0.3019, 0.8753, 0.7374], ["O", 0.1985, 0.4652, 0.6251], ["O", 0.1624, 0.9161, 0.738], ["O", 0.1348, 0.1428, 0.6088], ["O", 0.3865, 0.2332, 0.3398], ["O", 0.3175, 0.853, 0.3321], ["O", 0.098, 0.1474, 0.497], ["O", 0.6537, 0.2058, 0.8407], ["Zr", 0.0806, 0.9331, 0.6606], ["O", 0.7553, 0.4538, 0.5697], ["Zr", 0.4861, 0.8658, 0.5158], ["O", 0.6165, 0.4835, 0.2998], ["O", 0.8132, 0.4242, 0.2562], ["Zr", 0.0643, 0.2766, 0.5904], ["Al", 0.2124, 0.8617, 0.4429], ["Zr", 0.8088, 0.6264, 0.2714], ["O", 0.8108, 0.433, 0.3564], ["Al", 0.9103, 0.0528, 0.8319], ["Al", 0.2465, 0.1077, 0.3736], ["Zr", 0.224, 0.6126, 0.6786], ["O", 0.4987, 0.1992, 0.5905], ["O", 0.7305, 0.4758, 0.6704], ["Al", 0.9959, 0.8651, 0.7662], ["O", 0.6022, 0.2724, 0.4065], ["Al", 0.2486, 0.5737, 0.7866], ["O", 0.323, 0.7928, 0.4585], ["Zr", 0.6369, 0.1721, 0.7692], ["O", 0.1659, 0.1977, 0.4046], ["O", 0.6559, 0.6762, 0.6342], ["O", 0.1624, 0.9363, 0.5877], ["Zr", 0.892, 0.7878, 0.4012], ["O", 0.8251, 0.3704, 0.749], ["Al", 0.7387, 0.1045, 0.6584], ["Zr", 0.0243, 0.9566, 0.5359], ["O", 0.7258, 0.9698, 0.8114], ["Al", 0.3132, 0.1771, 0.5978], ["Al", 0.4097, 0.9911, 0.6286], ["Al", 0.9908, 0.0861, 0.4357], ["Al", 0.4995, 0.9471, 0.3337], ["O", 0.3428, 0.2164, 0.5311], ["Al", 0.8137, 0.9862, 0.7456], ["O", 0.0218, 0.6704, 0.3004], ["O", 0.4943, 0.4136, 0.4654], ["Zr", 0.7322, 0.8781, 0.5807], ["O", 0.6464, 0.8135, 0.7396], ["O", 0.4265, 0.6494, 0.6662], ["O", 0.2021, 0.4618, 0.7307], ["O", 0.3587, 0.8804, 0.5725], ["O", 0.4131, 0.3552, 0.6334], ["Zr", 0.1905, 0.3539, 0.3235], ["Zr", 0.5806, 0.6543, 0.3317], ["O", 0.037, 0.3741, 0.363], ["O", 0.1212, 0.4426, 0.2745], ["O", 0.2613, 0.4049, 0.5461], ["O", 0.0122, 0.5045, 0.6861], ["O", 0.9565, 0.4811, 0.4463], ["O", 0.9496, 0.1717, 0.8795], ["H", 0.0981, 0.0775, 0.3], ["H", 0.8106, 0.393, 0.2222], ["H", 0.8707, 0.7708, 0.1838], ["H", 0.6849, 0.7943, 0.2466], ["H", 0.8643, 0.62, 0.794], ["H", 0.0527, 0.3867, 0.8406], ["H", 0.9663, 0.161, 0.914], ["H", 0.708, 0.1882, 0.865]]}, "definitions": "The barrier for holes is the channel's valence edge less the insulator's, and that for electrons is the insulator's conduction edge less the channel's. By our own rule, the glass's valence edge passes over one filled level for every 20 anions, which in oxides usually puts it 0.2 to 0.7 eV under the highest, and with nitrogen can put it further. Its conduction edge passes over up to as many empty levels that are spread over fewer than ten atoms.", "run_times": ["r²SCAN and HSE06 on the channel in our DFT code, 2 runs (3 to 12 atoms): 22 to 28 s each on 16 vCPUs (AMD EPYC, Intel Xeon).", "melt, quench and vibrations of the glass with PET-MAD, 6 runs (110 atoms): 1,083 to 4,447 s each on 4 vCPUs (AMD EPYC, Intel Xeon).", "r²SCAN relaxation of the glass in our DFT code, 6 runs (110 atoms): 102 to 348 s each on 16 vCPUs (AMD EPYC, Intel Xeon).", "levels of the glass in our DFT code, once with HSE06 and twice with dielectric-dependent PBE0, 6 runs (110 atoms): 188 to 1,112 s each on 16 vCPUs (AMD EPYC, Intel Xeon).", "melt and quench of the film with PET-MAD, 16 runs (133 atoms): 1,001 to 3,455 s each on 4 vCPUs (AMD EPYC, Intel Xeon).", "relaxation of the sheet on the film with PET-MAD and D3, 16 runs (169 atoms): 273 to 948 s each on 4 vCPUs (AMD EPYC, Intel Xeon).", "r²SCAN+rVV10 relaxation of the stack in our DFT code, 16 runs (169 atoms): 58 to 124 s each on 16 vCPUs (AMD EPYC)."]}